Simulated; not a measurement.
{"series": "Loss of a proton from Sc(III) with 1 × oxalate, at a net charge of q", "what_changes": "the net charge q, by protons", "about": "These values are gathered from the members' own records, and the series may have further members that aren't given here. A pair of members is compared in the methods that have both. The methods disagree on it if two put it in opposite orders, each by more than any stated margin, and it's otherwise too close to tell if one is within that margin. Signs are counted likewise. A percentage is null where the mean size is within the margin. Agreement between methods doesn't show that they're right.", "quantities": [{"quantity": "pKa, with 12 outer waters", "methods_and_checks": ["Single points in def2-TZVPD and SMD water, with any CCSD(T) in a local approximation (DLPNO) and near its basis limit, on B3LYP-D4's structures and vibrations of the lowest forms that a learned potential proposed, at 25 °C. Any CCSD(T) has ωB97M-V's outer waters. All methods share their arrangements, which scatter by about 6 kJ/mol a solute, so small differences between members may be chance. Against 183 pKa values of complexes and oxoacids that were measured, or follow from measured constants, ωB97M-V's values with 12 outer waters were 1.6 powers of ten off on average (26% of their mean size), with a mean error of −0.3. The other methods' average misses were: PBE0-D3(BJ) 2.2, r²SCAN-D4 2.6, CCSD(T) 2.1 (on 81). Between like-charged cases that differ only in the ion or the ligand, the 1548 changes were off by 55% of their measured mean size, and 90% of the 1221 of a power of ten or more had the right sign. Within one oxidation state, the 563 changes were off by 80% of their measured mean size, and 85% of the 362 of a power of ten or more had the right sign. The check of ωB97M-V, whose marks were 2 powers of ten, 50% and 85%, was missed. "], "members": [{"member": "q = +2", "note": "[Sc(C₂HO₄)(H₂O)₅]²⁺ ⇌ [Sc(C₂O₄)(H₂O)₅]⁺ + H⁺.", "ωB97M-V": -2.0, "PBE0-D3(BJ)": -4.5, "r²SCAN-D4": -3.8, "CCSD(T)": -2.6}, {"member": "q = +1", "note": "[Sc(C₂O₄)(H₂O)₅]⁺ ⇌ [Sc(C₂O₄)(OH)(H₂O)₄] + H⁺.", "ωB97M-V": 6.7, "PBE0-D3(BJ)": 7.1, "r²SCAN-D4": 6.1, "CCSD(T)": 8.0}], "agreement": {"margin": 0.5, "all methods": {"on_each_member's_sign": {"agree": 2, "disagree": 0}, "on_each_pair's_order": {"agree": 1, "disagree": 0}}, "PBE0-D3(BJ) against ωB97M-V": {"on_each_member's_sign": {"agree": 2, "disagree": 0}, "on_each_pair's_order": {"agree": 1, "disagree": 0}, "mean_difference": -1.05, "mean_absolute_difference_as_percent_of_the_mean_size": 33.3, "mean_absolute_difference_in_changes_between_members_as_percent_of_their_mean_size": 33.3}, "r²SCAN-D4 against ωB97M-V": {"on_each_member's_sign": {"agree": 2, "disagree": 0}, "on_each_pair's_order": {"agree": 1, "disagree": 0}, "mean_difference": -1.2, "mean_absolute_difference_as_percent_of_the_mean_size": 27.6, "mean_absolute_difference_in_changes_between_members_as_percent_of_their_mean_size": 13.8}, "CCSD(T) against ωB97M-V": {"on_each_member's_sign": {"agree": 2, "disagree": 0}, "on_each_pair's_order": {"agree": 1, "disagree": 0}, "mean_difference": 0.35, "mean_absolute_difference_as_percent_of_the_mean_size": 21.8, "mean_absolute_difference_in_changes_between_members_as_percent_of_their_mean_size": 21.8}}}, {"quantity": "pKa, with no outer waters", "methods_and_checks": ["Single points in def2-TZVPD and SMD water, with any CCSD(T) in a local approximation (DLPNO) and near its basis limit, on B3LYP-D4's structures and vibrations of the lowest forms that a learned potential proposed, at 25 °C. Each species' form was chosen by ωB97M-V, allowing for outer waters, and so needn't be its lowest without them, or in another method. Against 184 pKa values of complexes and oxoacids that were measured, or follow from measured constants, ωB97M-V's values with no outer waters were 3.7 powers of ten off on average (61% of their mean size), with a mean error of −1.6. The other methods' average misses were: PBE0-D3(BJ) 3.7, r²SCAN-D4 3.6, LC-ωPBE-D3(BJ) 3.8, CCSD(T) 4.3 (on 98). Between like-charged cases that differ only in the ion or the ligand, the 1583 changes were off by 91% of their measured mean size, and 87% of the 1256 of a power of ten or more had the right sign. Within one oxidation state, the 564 changes were off by 118% of their measured mean size, and 85% of the 363 of a power of ten or more had the right sign. The check of ωB97M-V, whose marks were 2 powers of ten, 50% and 85%, was missed. "], "members": [{"member": "q = +2", "note": "[Sc(C₂HO₄)(H₂O)₅]²⁺ ⇌ [Sc(C₂O₄)(H₂O)₅]⁺ + H⁺.", "ωB97M-V": -6.1, "PBE0-D3(BJ)": -3.8, "r²SCAN-D4": -4.9, "LC-ωPBE-D3(BJ)": -3.6, "CCSD(T)": -5.0}, {"member": "q = +1", "note": "[Sc(C₂O₄)(H₂O)₅]⁺ ⇌ [Sc(C₂O₄)(OH)(H₂O)₄] + H⁺.", "ωB97M-V": 2.5, "PBE0-D3(BJ)": 5.0, "r²SCAN-D4": 3.4, "LC-ωPBE-D3(BJ)": 5.3, "CCSD(T)": 5.4}], "agreement": {"margin": 0.5, "all methods": {"on_each_member's_sign": {"agree": 2, "disagree": 0}, "on_each_pair's_order": {"agree": 1, "disagree": 0}}, "PBE0-D3(BJ) against ωB97M-V": {"on_each_member's_sign": {"agree": 2, "disagree": 0}, "on_each_pair's_order": {"agree": 1, "disagree": 0}, "mean_difference": 2.4, "mean_absolute_difference_as_percent_of_the_mean_size": 55.8, "mean_absolute_difference_in_changes_between_members_as_percent_of_their_mean_size": 2.3}, "r²SCAN-D4 against ωB97M-V": {"on_each_member's_sign": {"agree": 2, "disagree": 0}, "on_each_pair's_order": {"agree": 1, "disagree": 0}, "mean_difference": 1.05, "mean_absolute_difference_as_percent_of_the_mean_size": 24.4, "mean_absolute_difference_in_changes_between_members_as_percent_of_their_mean_size": 3.5}, "LC-ωPBE-D3(BJ) against ωB97M-V": {"on_each_member's_sign": {"agree": 2, "disagree": 0}, "on_each_pair's_order": {"agree": 1, "disagree": 0}, "mean_difference": 2.65, "mean_absolute_difference_as_percent_of_the_mean_size": 61.6, "mean_absolute_difference_in_changes_between_members_as_percent_of_their_mean_size": 3.5}, "CCSD(T) against ωB97M-V": {"on_each_member's_sign": {"agree": 2, "disagree": 0}, "on_each_pair's_order": {"agree": 1, "disagree": 0}, "mean_difference": 2.0, "mean_absolute_difference_as_percent_of_the_mean_size": 46.5, "mean_absolute_difference_in_changes_between_members_as_percent_of_their_mean_size": 20.9}}}]}